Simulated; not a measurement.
{"molecule": "MoO2F", "what": "The cross section and rate for the ionisation of fluorodioxomolybdenum by electrons, with its polarisability, in the gas", "formula": "FMoO2", "about": "Each species is calculated as one molecule in vacuum, in its lowest form found. Molecules are chosen to fill series, and some have never been made.", "series": ["The ions of MO2F, in the gas", "The ions of MoO2X, in the gas", "The ions of MoOₙF, in the gas", "The ions of MoO2Fₙ, in the gas"], "method": {"structure": "The lowest form found of the neutral, a doublet, from starts that the learned potential OrbMol-v2 proposed. It was relaxed in ωB97X-D3(BJ), in PySCF.", "cross_section": "The binary-encounter-Bethe (BEB) model of Kim and Rudd (Phys. Rev. A 50, 3954), a formula with no fitted constant, on the binding and kinetic energies of Hartree–Fock orbitals from PySCF 2.15.1. Those are in def2-TZVP. The level with the largest share (90%) of the orbital that ωB97X-D3(BJ)'s ion lacks is moved to ωB97M-V's vertical ionisation energy, as is any that lies above that, and the others keep Hartree–Fock's energies, which are often too deep. The rates depend strongly on those levels, so they're rougher than the peak. It's the total over all the ions that a collision gives, but leaves out excitation followed by autoionisation. Orbitals of like energies are listed together. Atoms beyond Ne have that basis uncontracted, and SBKJC core potentials, after Huo and Kim (Chem. Phys. Lett. 319, 576). Ionisation from those cores is left out.", "on_G₀W₀'s_levels": "The same sum, on ωB97X-D3(BJ)'s orbitals in that basis, with their binding energies from PySCF's G₀W₀ (density-fitted, by analytic continuation), and with no level moved. Each estimates a band of the photoelectron spectrum, without spin–orbit coupling, though beyond about 20 eV a real band often breaks up into satellites. Levels that DFT puts deeper than 40 eV only keep DFT's energies, and are marked so. A level's make-up is Löwdin's, in the free atoms' orbitals. Each spin has levels of its own, which only roughly stand for the ion's multiplets.", "dipole_and_polarisability": "ωB97M-V without its VV10 term, in PySCF, with all electrons in x2c-TZVPPall and diffuse functions. The polarisability is the electronic part alone, from the dipole in small static fields."}, "checks_against_measurements": ["On 1 measured peak cross section of a transition metal's compound, BEB on Hartree–Fock's levels is off by 0.30 Å² (2.0%), but that is too few to judge. BEB on G₀W₀'s levels is off by 9.7%.", "The rates, and the cross sections away from the peak, aren't checked.", "On 23 measured first photoelectron bands of transition metals' compounds (mostly closed shells), G₀W₀ is off by a mean of 0.25 eV (2.6%) and at most 0.7 eV, which passes the limit of 5% that was set beforehand. Their deeper levels aren't checked.", "On 16 measured polarisabilities (of hydrides, halides, three metallocenes and OsO4), ωB97M-V is off by a mean of 0.31 Å³ (3.6%), which passes the limit of 6% that was set beforehand, as do its trends. It had no case like this one, so this counts as unchecked."], "vertical_ionisation_energy_eV": {"ωB97M-V": 9.93, "PBE0-D3(BJ)": 9.93, "r²SCAN-D4": 9.75, "B2GP-PLYP-D3(BJ)": 9.48, "CCSD(T)": 9.71}, "Hartree–Fock_orbitals_[binding_eV,kinetic_eV,electrons]": [[11.3, 49.2, 1, "moved to the ionisation energy"], [12.6, 51.6, 1], [13.2, 59.0, 1], [14.7, 53.6, 1], [14.9, 66.1, 2], [15.4, 69.0, 1], [16.3, 73.0, 2], [16.7, 66.7, 1], [17.1, 59.7, 1], [17.5, 63.6, 2], [17.8, 74.6, 1], [18.3, 73.4, 3], [19.0, 76.2, 2], [33.3, 81.5, 2], [35.7, 85.6, 2], [42.2, 106.0, 2], [51.5, 51.9, 1], [53.9, 50.0, 2], [56.3, 49.8, 3], [84.4, 33.0, 1], [87.0, 32.8, 1], [561.1, 794.6, 4], [715.3, 1013.4, 2]], "BEB_cross_section_Å²": {"10 eV": 0.00321, "12 eV": 0.107, "15 eV": 0.376, "20 eV": 1.46, "30 eV": 3.67, "50 eV": 5.86, "70 eV": 6.75, "100 eV": 7.1, "200 eV": 6.35, "500 eV": 4.1, "1000 eV": 2.59}, "its_peak": {"eV": 104, "Å²": 7.11}, "BEB_rate_coefficient_for_Maxwellian_electrons_m³_per_s": {"kT = 2 eV": {"value": 7e-17, "with_the_methods'_highest_and_lowest_ionisation_energies": [7e-17, 8.6e-17]}, "kT = 3 eV": {"value": 6.8e-16, "with_the_methods'_highest_and_lowest_ionisation_energies": [6.8e-16, 7.6e-16]}, "kT = 5 eV": {"value": 5.5e-15, "with_the_methods'_highest_and_lowest_ionisation_energies": [5.5e-15, 5.8e-15]}, "kT = 10 eV": {"value": 3.6e-14, "with_the_methods'_highest_and_lowest_ionisation_energies": [3.6e-14, 3.6e-14]}}, "on_G₀W₀'s_levels": {"G₀W₀_levels_[binding_eV,kinetic_eV,electrons,make-up]": [[9.9, 47.2, 1, "50% Mo 4d, 26% O 2p"], [12.1, 66.3, 2, "98% O 2p"], [12.9, 68.5, 1, "76% O 2p"], [13.3, 64.2, 3, "70% O 2p"], [14.1, 72.8, 2, "48% O 2p, 36% F 2p"], [14.6, 60.4, 2, "58% O 2p, 32% Mo 4d"], [15.0, 63.2, 2, "56% O 2p, 23% Mo 4d"], [15.9, 75.1, 2, "78% F 2p"], [16.2, 70.1, 2, "54% F 2p, 21% Mo 4d"], [16.9, 75.2, 2, "64% F 2p, 21% Mo 4d"], [28.9, 84.6, 4, "82% O 2s"], [36.5, 107.7, 2, "91% F 2s"], [47.9, 51.2, 1, "99% Mo 4p", "DFT's"], [49.2, 49.9, 5, "94% Mo 4p", "DFT's"], [75.9, 33.1, 2, "96% Mo 4s", "DFT's"], [524.3, 793.9, 4, "100% O 1s", "DFT's"], [674.2, 1012.9, 2, "100% F 1s", "DFT's"]], "BEB_cross_section_Å²": {"10 eV": 0.00714, "12 eV": 0.116, "15 eV": 0.628, "20 eV": 2.29, "30 eV": 4.83, "50 eV": 7.29, "70 eV": 8.23, "100 eV": 8.53, "200 eV": 7.47, "500 eV": 4.76, "1000 eV": 2.98}, "its_peak": {"eV": 98, "Å²": 8.53}, "BEB_rate_coefficient_for_Maxwellian_electrons_m³_per_s": {"kT = 2 eV": 1e-16, "kT = 3 eV": 1e-15, "kT = 5 eV": 7.9e-15, "kT = 10 eV": 4.8e-14}, "agreement": "Its first level, at 9.86 eV, is 1% below ωB97M-V's vertical ionisation energy. Its peak is 20% above that on Hartree–Fock's levels, and its rate at kT = 3 eV is 51% above theirs."}, "in_ωB97M-V": {"dipole_moment_D": 1.97, "mean_polarisability_Å³": 6.35}, "atoms_in_ωB97X-D3(BJ)_Å": "Mo 0.000 0.000 0.000; O 0.399 -1.604 -0.241; O -1.398 0.395 -0.825; F 1.360 1.265 0.144", "run_times": ["ωB97X-D3(BJ) relaxations of a neutral species, with its vibrations, and its single points in four functionals and with spin–orbit coupling, and its ions at that structure, its Hartree–Fock orbitals and its dipole in small fields, in PySCF (4 atoms): 354 s on 4 vCPUs (AMD EPYC).", "ωB97X-D3(BJ) single points of a neutral and its cation, with the neutral's Hartree–Fock orbitals and G0W0 levels, in PySCF (4 atoms): 37 s on 4 vCPUs (Intel Xeon)."]}